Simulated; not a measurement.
{"defect": "a vacancy of Si", "place": "3.3 Å into the 4H-SiC from interface 1, the Si face, (0001), of 4H-SiC under Al₂O₃", "stack": "Al₂O₃ on 4H-SiC(0001)", "series": ["the Si vacancy in a stack of Al₂O₃ on 4H-SiC(0001), by its depth at interface 1, the Si face, (0001), of 4H-SiC under Al₂O₃"], "model": "The clean cell has 285 atoms and is 11.1 × 11.1 Å in the plane. It repeats 12 Å of 4H-SiC and 12 Å of amorphous Al₂O₃, with no vacuum. The cell is a periodic stack of 12 Å of 4H-SiC(0001), at its own r²SCAN lattice in the plane, and 12 Å of amorphous Al₂O₃, of about 3.1 g/cm³. The channel's two faces have 13 Si–O, 7 C–Al, 6 C–O, 2 C–H and 2 Si–H bonds. The film has just enough oxygen to close every shell. The learned potentials NEP89 and PET-MAD melted the film and cooled it over about 90 ps, with restraints that kept the faces' chosen bonds, the layers and a small dipole, and kept it from crystallising. It was chosen from several such quenches for a clean gap and a weak field in the channel, in r²SCAN. r²SCAN made and undid 12 defects in it, to let it settle, and relaxed its atoms and its period. A real interface has many local structures, and this is only one model. The disorder of so small a cell leaves a built-in field of about 0.9 V/nm in the film, in HSE06, which shifts its levels with depth.", "method": "Plane-wave PAW DFT in our DFT code, with waves that fade out about a cutoff of 510 eV and end at 561, the one k-point (¼, ¼, ¼) and 0.01 eV of Gaussian smearing. The meta-GGA r²SCAN and the screened hybrid HSE06 each relaxed all the atoms, at a fixed lattice. The learned potential PET-MAD, which knows no charge, relaxed 78 starts near this site and proposed 21 forms. Rough neutral single points, and then the relaxed states' orbitals, suggested which charges could be stable with the Fermi level between about -0.2 and 3.4 eV on HSE06's scale below. No charge past ±4 was tried, nor past ±2 in a cell that differs from the clean one only by an O atom or an added H. r²SCAN relaxed the likeliest forms, and some that were built by rule, with the charge +4, +2, +1, 0, −1, −2, −3 or −4. In each charge that it held, it also relaxed any new form among the lowest two that another learned potential found from those forms and 32 or more distortions. That search had two rounds, whose starts and forms are counted together, repeats included. The second had more and other distortions, and handed up to twice as many forms to r²SCAN. HSE06 relaxed the lowest of them and further starts, with the charge +2, +1, 0, −1, −2, −3 or −4. Each charge's lowest state was then solved again, in every functional, with a free spin and a search for lower electronic states. A charge counts only if it stays at the defect. Its periodic images are removed by this study's own solution of Komsa and Pasquarello's model, with a Gaussian charge and a fitted dipole between layers of calculated permittivity, lined up at the far atoms. As a check, HSE06 relaxed each state again in a cell of twice the area, without that search. A layer's band edges are calculated apart, in the same functional on a k-mesh, and lined up by the potential at its inner atoms. They are the bulk material's, and lack a thin layer's confinement, though a monolayer's are those of the lone sheet. A crystal's have r²SCAN's shift from spin–orbit coupling, which nothing else has, and a glass's lie in the tails of its bands. No energy has vibrations or temperature.", "known_errors": "Against 10 measured levels of dangling bonds at Si and SiC under SiO₂, HSE06 was 0.58 eV off on average (28% of the gap). That failed our check, as it did no better between like cases than predicting no change. On Si its +1/0 levels were on average 0.31 eV too low (28%), and its 0/−1 levels 0.13 eV too high (12%). On SiC those of a C adatom over a second-layer C, which may not be the measured centre, were 2.01 eV too high (62%). On the hollow site, which was tried afterwards, its +1/0 level was 0.43 eV too low (13%), and its 0/−1 level 0.92 eV too high (28%). Against 46 measured levels of main-group defects in bulk crystals, placed in the middle of such stacks' channels, HSE06 gave a value for 43, and was 0.13 eV off on average (7% of the gap). That missed our marks, but beat predicting no change between like cases. Against 24 measured levels of transition metals placed likewise, HSE06 was 0.18 eV off on average (13% of the gap). That passed our check. Against 9 measured levels in insulators, which are less surely assigned, HSE06 gave a value for 7, and was 0.54 eV off on average (8% of the insulator's calculated gap), mostly too low. That missed our marks, but beat predicting no change between like cases. Against 36 measured valence offsets at insulators, HSE06 was 0.73 eV off on average (36% of their size), mostly too low. That missed our marks, but beat predicting no change between like cases. HSE06's isotropic hyperfine couplings were a median of 22% from 9 measured ones. That missed our marks, but beat predicting no change between like cases. This stack's HSE06 barrier for holes from 4H-SiC into amorphous Al₂O₃, at its (0001) face, is 0.25 eV (14%) under one laboratory's measurement. This stack's HSE06 barrier for electrons from 4H-SiC into amorphous Al₂O₃, at its (0001) face, is 0.89 eV (57%) under one laboratory's measurement. A 4×4 k-mesh moved r²SCAN's formation energies of seven defects by up to 0.03 eV (about 1%) in a stack on Si that is 12 Å wide, and a Si vacancy's by 0.18 eV (about 5%) in one of 11 Å. The search for forms had one round unless the method says two, and it can miss a lower one, above all in a glass. After one round, a harder search put some charge over 0.1 eV lower in r²SCAN in 18 of 70 random defects, by 0.55 eV on average (19% of those formation energies) and up to 1.3. After two, a third round did so in 8 of 50 others, by 0.47 eV on average (23% of those formation energies) and up to 1.0. A state with fewer than two unpaired electrons had our DFT code's light search for lower electronic states, and its standard one lowered none of 180 such states. In 139 defects, VASP's r²SCAN levels on the same structures differed by 0.02 eV on average (0.8% of the first layer's HSE06 gap).", "notes": ["In HSE06's charge +2, +1 and 0 a neighbouring C has moved into the vacant site and left its own, which makes another defect. So a level between such a charge and another joins two different defects.", "At a level outside the gap of 4H-SiC, one of the two charges would in time give its carrier to those bands. It stays at the defect here, since this thin cell's gap is wider or its own atoms hold it."], "conventions": "Edges, levels and orbitals count from each functional's own valence edge of 4H-SiC, where that layer comes nearest to the defect. A formation energy has the Fermi level there, and exchanges atoms with Si. A solid element has its r²SCAN structure, a dense k-mesh, and no spin unless it's Cr, Mn, Fe, Co or Ni. Atoms keep their numbers in the clean stack. The near atoms' places count from the defect's centre, with z across the layers. Each is at its periodic image nearest that, so a bond may cross the cell's edge. An IAO charge is an atom's charge in our DFT code's intrinsic atomic orbitals. A distortion includes any shift of whole layers against each other, which so small a cell can exaggerate.", "the_site_in_the_clean_stack_in_HSE06": {"atoms": [{"atom": "Si117", "bonds_angstrom": ["C 1.885", "C 1.887", "C 1.892", "C 1.904"], "bond_angles_degrees": [108.6, 108.7, 109.0, 109.5, 110.4, 110.7], "iao_charge": 1.05}], "distances_between_its_neighbours_angstrom": [3.07, 3.07, 3.07, 3.1, 3.11, 3.12]}, "band_edges_eV": {"HSE06": {"4H-SiC": {"valence": 0.0, "conduction": 3.13}, "amorphous Al₂O₃": {"valence": -1.55, "conduction": 3.89}}, "HISS": {"4H-SiC": {"valence": 0.0, "conduction": 3.67}, "amorphous Al₂O₃": {"valence": -1.86, "conduction": 4.64}}, "TASK": {"4H-SiC": {"valence": 0.0, "conduction": 2.96}, "amorphous Al₂O₃": {"valence": -1.32, "conduction": 4.8}}, "r²SCAN": {"4H-SiC": {"valence": 0.0, "conduction": 2.6}, "amorphous Al₂O₃": {"valence": -1.15, "conduction": 3.22}}, "G₀W₀ from HSE06, in the bulk crystal, on HSE06's scale, with no like correction to the defect's levels": {"known_error": "G₀W₀'s edges aren't shown to be better than the hybrids'. It has no vertex terms or vibrations, its gap of Si is 1.41 eV, or 26% over the 1.12 measured at room temperature, and a start from r²SCAN made seven crystals' gaps 6 to 15% narrower.", "4H-SiC": {"valence": -0.68, "conduction": 3.01}}}, "lowest held charges as the Fermi level rises through the gap of 4H-SiC": {"HSE06": ["+2", "+1", "−1", "−2", "−3"], "HISS": ["+2", "+1", "−1", "−2", "−3"], "TASK": ["+2", "+1", "−1", "−2", "−3", "−4"], "r²SCAN": ["+2", "+1", "−1", "−2", "−3"]}, "charge_transition_levels": [{"charges": "+2/+1", "eV": {"HSE06": 1.39, "HISS": 1.58, "TASK": 1.09, "r²SCAN": 0.99}, "against 4H-SiC": {"in the gap": ["HSE06", "HISS", "TASK", "r²SCAN"]}, "in_HSE06": {"both_charges_can_be_the_lowest": true, "mass_weighted_distortion_angstrom_root_u": 1.1, "from the edges of 4H-SiC, eV": {"over_valence": 1.39, "under_conduction": 1.75}, "from the edges of amorphous Al₂O₃, eV": {"over_valence": 2.93, "under_conduction": 2.5}, "at the fixed atoms of charge +2": {"vertical_level_eV": 1.81, "relaxation_energy_eV": 0.43}, "at the fixed atoms of charge +1": {"vertical_level_eV": 0.94, "relaxation_energy_eV": 0.45}, "eV in a cell of twice the area": 1.41}}, {"charges": "+1/0", "eV": {"HSE06": 2.11, "HISS": 2.45, "TASK": 1.86, "r²SCAN": 1.71}, "against 4H-SiC": {"in the gap": ["HSE06", "HISS", "TASK", "r²SCAN"]}, "in_HSE06": {"both_charges_can_be_the_lowest": false, "mass_weighted_distortion_angstrom_root_u": 2.0, "from the edges of 4H-SiC, eV": {"over_valence": 2.11, "under_conduction": 1.02}, "from the edges of amorphous Al₂O₃, eV": {"over_valence": 3.66, "under_conduction": 1.78}, "at the fixed atoms of charge +1": {"vertical_level_eV": 2.69, "relaxation_energy_eV": 0.58}, "at the fixed atoms of charge 0": {"vertical_level_eV": 1.54, "relaxation_energy_eV": 0.57}, "eV in a cell of twice the area": 2.12}}, {"charges": "+1/−1", "eV": {"HSE06": 2.11, "HISS": 2.24, "TASK": 1.51, "r²SCAN": 1.46}, "against 4H-SiC": {"in the gap": ["HSE06", "HISS", "TASK", "r²SCAN"]}, "in_HSE06": {"both_charges_can_be_the_lowest": true, "mass_weighted_distortion_angstrom_root_u": 10.0, "note": "The two charges differ in their bonds, so the distortion and any relaxation energy include that rebonding, which may have a barrier.", "from the edges of 4H-SiC, eV": {"over_valence": 2.11, "under_conduction": 1.03}, "from the edges of amorphous Al₂O₃, eV": {"over_valence": 3.65, "under_conduction": 1.78}, "eV in a cell of twice the area": 2.1}}, {"charges": "0/−1", "eV": {"HSE06": 2.1, "HISS": 2.03, "TASK": 1.15, "r²SCAN": 1.21}, "against 4H-SiC": {"in the gap": ["HSE06", "HISS", "TASK", "r²SCAN"]}, "in_HSE06": {"both_charges_can_be_the_lowest": false, "mass_weighted_distortion_angstrom_root_u": 10.1, "note": "The two charges differ in their bonds, so the distortion and any relaxation energy include that rebonding, which may have a barrier.", "from the edges of 4H-SiC, eV": {"over_valence": 2.1, "under_conduction": 1.03}, "from the edges of amorphous Al₂O₃, eV": {"over_valence": 3.65, "under_conduction": 1.79}, "at the fixed atoms of charge 0": {"vertical_level_eV": 3.14, "relaxation_energy_eV": 1.04}, "at the fixed atoms of charge −1": {"vertical_level_eV": 1.01, "relaxation_energy_eV": 1.09}, "eV in a cell of twice the area": 2.09}}, {"charges": "−1/−2", "eV": {"HSE06": 2.23, "HISS": 2.72, "TASK": 1.86, "r²SCAN": 1.85}, "against 4H-SiC": {"in the gap": ["HSE06", "HISS", "TASK", "r²SCAN"]}, "in_HSE06": {"both_charges_can_be_the_lowest": true, "mass_weighted_distortion_angstrom_root_u": 1.2, "from the edges of 4H-SiC, eV": {"over_valence": 2.23, "under_conduction": 0.9}, "from the edges of amorphous Al₂O₃, eV": {"over_valence": 3.78, "under_conduction": 1.66}, "at the fixed atoms of charge −1": {"vertical_level_eV": 2.81, "relaxation_energy_eV": 0.58}, "at the fixed atoms of charge −2": {"vertical_level_eV": 1.78, "relaxation_energy_eV": 0.45}, "eV in a cell of twice the area": 2.27}}, {"charges": "−2/−3", "eV": {"HSE06": 2.74, "HISS": 3.13, "TASK": 2.37, "r²SCAN": 2.38}, "against 4H-SiC": {"in the gap": ["HSE06", "HISS", "TASK", "r²SCAN"]}, "in_HSE06": {"both_charges_can_be_the_lowest": true, "mass_weighted_distortion_angstrom_root_u": 1.0, "from the edges of 4H-SiC, eV": {"over_valence": 2.74, "under_conduction": 0.4}, "from the edges of amorphous Al₂O₃, eV": {"over_valence": 4.28, "under_conduction": 1.15}, "at the fixed atoms of charge −2": {"vertical_level_eV": 3.12, "relaxation_energy_eV": 0.38}, "at the fixed atoms of charge −3": {"vertical_level_eV": 2.35, "relaxation_energy_eV": 0.38}, "eV in a cell of twice the area": 2.79}}, {"charges": "−3/−4", "eV": {"HSE06": 3.27, "HISS": 3.76, "TASK": 2.93, "r²SCAN": 2.9}, "against 4H-SiC": {"over the conduction edge": ["HSE06", "HISS", "r²SCAN"], "in the gap": ["TASK"]}, "in_HSE06": {"both_charges_can_be_the_lowest": true, "mass_weighted_distortion_angstrom_root_u": 1.0, "from the edges of 4H-SiC, eV": {"over_valence": 3.27, "under_conduction": -0.14}, "from the edges of amorphous Al₂O₃, eV": {"over_valence": 4.82, "under_conduction": 0.62}, "at the fixed atoms of charge −3": {"vertical_level_eV": 3.69, "relaxation_energy_eV": 0.42}, "at the fixed atoms of charge −4": {"vertical_level_eV": 2.85, "relaxation_energy_eV": 0.42}, "eV in a cell of twice the area": 3.22}}], "U = E(q+1) + E(q−1) − 2E(q), in eV, by q": {"+1": {"HSE06": 0.72, "HISS": 0.86, "TASK": 0.77, "r²SCAN": 0.72}, "0": {"HSE06": -0.01, "HISS": -0.42, "TASK": -0.71, "r²SCAN": -0.49}, "−1": {"HSE06": 0.13, "HISS": 0.69, "TASK": 0.71, "r²SCAN": 0.64}, "−2": {"HSE06": 0.5, "HISS": 0.41, "TASK": 0.5, "r²SCAN": 0.53}, "−3": {"HSE06": 0.54, "HISS": 0.63, "TASK": 0.57, "r²SCAN": 0.52}}, "charge_states": [{"charge": "+2", "formation_energy_eV": {"HSE06": 3.9, "HISS": 3.95, "r²SCAN": 4.65}, "in_HSE06": {"net_spin_moment_mu_B": 0, "atoms": [{"atom": "C102", "bonds_angstrom": {"C96": 1.516, "Si87": 1.955, "Si120": 1.97, "Si116": 1.984}, "bond_angles_degrees": [99.5, 102.9, 103.1, 105.1, 121.2, 122.2], "iao_charge": -0.72, "iao_charge_in_the_clean_stack": -1.05}, {"atom": "C99", "bonds_angstrom": {"C96": 1.52, "Si84": 1.96, "Si112": 1.975, "Si113": 1.975}, "bond_angles_degrees": [100.4, 103.4, 103.7, 105.3, 120.8, 120.9], "iao_charge": -0.72, "iao_charge_in_the_clean_stack": -1.05}, {"atom": "C96", "bonds_angstrom": {"C132": 1.504, "C102": 1.516, "C99": 1.52}, "bond_angles_degrees": [118.5, 119.7, 119.8], "iao_charge": 0.17, "iao_charge_in_the_clean_stack": -1.06}, {"atom": "C132", "bonds_angstrom": {"C96": 1.504, "Si144": 1.94, "Si147": 1.958, "Si141": 1.98}, "bond_angles_degrees": [101.0, 101.4, 106.4, 110.4, 110.9, 125.0], "iao_charge": -0.78, "iao_charge_in_the_clean_stack": -1.1}, {"atom": "Si81", "bonds_angstrom": {"C67": 1.843, "C70": 1.857, "C74": 1.859}, "bond_angles_degrees": [109.6, 112.9, 113.2], "iao_charge": 0.89, "iao_charge_in_the_clean_stack": 1.07}, {"atom": "Si110", "bonds_angstrom": {"C125": 1.842, "C97": 1.847, "C92": 1.863}, "bond_angles_degrees": [108.1, 111.7, 113.8], "iao_charge": 0.87, "iao_charge_in_the_clean_stack": 1.06}, {"atom": "Si114", "bonds_angstrom": {"C100": 1.856, "C129": 1.867, "C105": 1.87}, "bond_angles_degrees": [108.6, 112.2, 112.3], "iao_charge": 0.85, "iao_charge_in_the_clean_stack": 1.06}], "distances_across_the_defect_angstrom": {"C96–C132": 1.5, "C102–C96": 1.52, "C99–C96": 1.52, "C99–C132": 2.6, "C102–C132": 2.61, "C102–C99": 2.63}, "new_bonds_angstrom": {"C96–C99": 1.52, "C96–C102": 1.52, "C96–C132": 1.5}, "broken_bonds_angstrom": {"Si81–C96": 3.6, "C96–Si110": 3.58, "C96–Si114": 3.57}, "largest_move_of_a_host_atom_angstrom": {"within 5 Å": 2.41, "beyond": 0.15}, "localised_orbitals": [{"eV": 1.71, "spin": "both", "filling": 0.0, "share_on_the_near_atoms": 0.78, "largest_shares": {"C96": 0.34, "C102": 0.06, "C99": 0.06, "C132": 0.06}}, {"eV": 2.2, "spin": "both", "filling": 0.0, "share_on_the_near_atoms": 0.52, "largest_shares": {"Si110": 0.22, "Si114": 0.16, "Si81": 0.06, "C92": 0.04}}, {"eV": 2.42, "spin": "both", "filling": 0.0, "share_on_the_near_atoms": 0.55, "largest_shares": {"Si81": 0.25, "Si114": 0.14, "Si110": 0.08, "C70": 0.04}}], "included_correction_for_periodic_images_eV": 0.39, "near_atoms_angstrom": {"C96": [-0.13, -0.48, 0.12], "C132": [-0.06, -0.17, 1.59], "C102": [1.06, -1.12, -0.57], "C99": [-1.49, -0.51, -0.55], "Si141": [0.35, 1.61, 2.35], "Si120": [2.91, -0.72, 0.0], "Si113": [-2.93, 0.72, 0.02], "Si84": [-1.65, -0.5, -2.51], "Si87": [1.22, -1.21, -2.51], "Si144": [-1.76, -0.56, 2.44], "Si147": [1.28, -1.29, 2.48], "Si116": [0.81, -3.0, 0.01], "Si114": [2.14, 2.26, -0.07], "Si112": [-2.14, -2.28, 0.02], "Si110": [-0.85, 3.02, -0.07], "Si81": [0.46, 1.79, -2.61], "C129": [2.06, 2.16, 1.79], "C125": [-0.84, 2.93, 1.77], "C92": [-2.52, 2.43, -0.67], "C70": [-1.25, 1.25, -3.11], "C105": [3.37, 0.99, -0.68], "C74": [1.7, 0.51, -3.14], "C100": [2.55, 3.97, -0.67], "C97": [-0.4, 4.7, -0.68], "C67": [0.87, 3.49, -3.19]}}, "change of HSE06's formation energy in a cell of twice the area, eV": -0.07, "higher_forms_without_the_electronic_search": {"HSE06": [{"eV_higher": 0.1, "net_spin_moment_mu_B": 0, "new_bonds_angstrom": {"C96–C102": 1.53, "C99–C102": 1.52, "C102–C132": 1.5}, "broken_bonds_angstrom": {"Si87–C102": 3.57, "C102–Si116": 3.56, "C102–Si120": 3.56, "O159–Al221": 2.52}}], "r²SCAN": [{"eV_higher": 0.11, "net_spin_moment_mu_B": 0, "new_bonds_angstrom": {"C96–C102": 1.54, "C99–C102": 1.53, "C102–C132": 1.51}, "broken_bonds_angstrom": {"Si87–C102": 3.57, "C102–Si116": 3.55, "C102–Si120": 3.55, "O159–Al221": 2.48}}, {"eV_higher": 0.2, "net_spin_moment_mu_B": 0, "new_bonds_angstrom": {"C96–C99": 1.53, "C99–C102": 1.53, "C99–C132": 1.51}, "broken_bonds_angstrom": {"Si84–C99": 3.58, "C99–Si112": 3.56, "C99–Si113": 3.55, "O159–Al221": 2.75}}, {"eV_higher": 0.24, "net_spin_moment_mu_B": 0, "new_bonds_angstrom": {"C96–C132": 1.53, "C99–C132": 1.53, "C102–C132": 1.52}, "broken_bonds_angstrom": {"C132–Si141": 3.54, "C132–Si144": 3.53, "C132–Si147": 3.58}}]}}, {"charge": "+1", "formation_energy_eV": {"HSE06": 5.29, "HISS": 5.53, "r²SCAN": 5.65}, "in_HSE06": {"net_spin_moment_mu_B": 1, "atoms": [{"atom": "C102", "bonds_angstrom": {"C96": 1.569, "Si116": 1.915, "Si87": 1.925, "Si120": 1.936}, "bond_angles_degrees": [100.7, 103.1, 105.0, 106.8, 119.4, 120.3], "iao_charge": -0.75, "iao_charge_in_the_clean_stack": -1.05}, {"atom": "C99", "bonds_angstrom": {"C96": 1.567, "Si112": 1.913, "Si84": 1.93, "Si113": 1.94}, "bond_angles_degrees": [101.2, 103.6, 105.6, 106.8, 119.1, 119.2], "iao_charge": -0.75, "iao_charge_in_the_clean_stack": -1.05}, {"atom": "C96", "bonds_angstrom": {"C132": 1.559, "C99": 1.567, "C102": 1.569}, "bond_angles_degrees": [118.3, 119.1, 119.2], "iao_charge": -0.05, "iao_charge_in_the_clean_stack": -1.06}, {"atom": "C132", "bonds_angstrom": {"C96": 1.559, "Si144": 1.912, "Si141": 1.922, "Si147": 1.927}, "bond_angles_degrees": [103.1, 103.7, 106.5, 109.0, 109.7, 123.5], "iao_charge": -0.8, "iao_charge_in_the_clean_stack": -1.1}, {"atom": "Si81", "bonds_angstrom": {"C67": 1.852, "C70": 1.867, "C74": 1.868}, "bond_angles_degrees": [108.5, 111.7, 112.3], "iao_charge": 0.87, "iao_charge_in_the_clean_stack": 1.07}, {"atom": "Si110", "bonds_angstrom": {"C125": 1.842, "C97": 1.847, "C92": 1.862}, "bond_angles_degrees": [108.2, 111.5, 113.7], "iao_charge": 0.89, "iao_charge_in_the_clean_stack": 1.06}, {"atom": "Si114", "bonds_angstrom": {"C100": 1.858, "C105": 1.871, "C129": 1.873}, "bond_angles_degrees": [108.5, 111.7, 111.8], "iao_charge": 0.85, "iao_charge_in_the_clean_stack": 1.06}], "distances_across_the_defect_angstrom": {"C96–C132": 1.56, "C99–C96": 1.57, "C102–C96": 1.57, "C99–C132": 2.68, "C102–C132": 2.7, "C102–C99": 2.7}, "new_bonds_angstrom": {"C96–C99": 1.57, "C96–C102": 1.57, "C96–C132": 1.56}, "broken_bonds_angstrom": {"Si81–C96": 3.56, "C96–Si110": 3.56, "C96–Si114": 3.54}, "largest_move_of_a_host_atom_angstrom": {"within 5 Å": 2.39, "beyond": 0.14}, "hirshfeld_spins": {"C96": 0.48}, "hyperfine_couplings_MHz": [{"atom": "C96", "isotope": "C-13", "isotropic": 123.2, "principal_values": [59.1, 59.1, 251.4]}, {"atom": "Si112", "isotope": "Si-29", "isotropic": -75.7, "principal_values": [-85.2, -71.7, -70.3]}, {"atom": "Si116", "isotope": "Si-29", "isotropic": -71.8, "principal_values": [-81.0, -67.9, -66.5]}, {"atom": "C99", "isotope": "C-13", "isotropic": -22.0, "principal_values": [-25.1, -23.1, -17.7]}], "localised_orbitals": [{"eV": 1.08, "spin": "up", "filling": 1.0, "share_on_the_near_atoms": 0.79, "largest_shares": {"C96": 0.36, "C132": 0.07, "C102": 0.07, "C99": 0.06}}, {"eV": 2.52, "spin": "up", "filling": 0.0, "share_on_the_near_atoms": 0.52, "largest_shares": {"Si110": 0.23, "Si114": 0.15, "Si81": 0.07, "C92": 0.04}}, {"eV": 2.54, "spin": "down", "filling": 0.0, "share_on_the_near_atoms": 0.52, "largest_shares": {"Si110": 0.23, "Si114": 0.15, "Si81": 0.07, "C92": 0.04}}, {"eV": 2.75, "spin": "up", "filling": 0.0, "share_on_the_near_atoms": 0.55, "largest_shares": {"Si81": 0.23, "Si114": 0.15, "Si110": 0.08, "C129": 0.05}}], "included_correction_for_periodic_images_eV": 0.09, "near_atoms_angstrom": {"C96": [-0.13, -0.46, 0.13], "C132": [-0.06, -0.15, 1.65], "C102": [1.09, -1.17, -0.57], "C99": [-1.54, -0.53, -0.55], "Si141": [0.34, 1.59, 2.36], "Si120": [2.89, -0.73, -0.01], "Si113": [-2.92, 0.71, 0.01], "Si84": [-1.65, -0.5, -2.48], "Si87": [1.23, -1.2, -2.49], "Si144": [-1.74, -0.57, 2.45], "Si147": [1.25, -1.29, 2.49], "Si116": [0.83, -2.98, 0.0], "Si114": [2.13, 2.25, -0.08], "Si112": [-2.13, -2.26, 0.0], "Si110": [-0.85, 3.02, -0.07], "Si81": [0.46, 1.79, -2.57], "C129": [2.05, 2.17, 1.79], "C125": [-0.84, 2.93, 1.77], "C92": [-2.52, 2.43, -0.67], "C70": [-1.24, 1.25, -3.11], "C105": [3.38, 0.99, -0.68], "C74": [1.7, 0.51, -3.14], "C100": [2.55, 3.96, -0.67], "C97": [-0.4, 4.7, -0.68], "C67": [0.87, 3.49, -3.19]}}, "change of HSE06's formation energy in a cell of twice the area, eV": -0.04, "higher_forms_without_the_electronic_search": {"r²SCAN": [{"eV_higher": 0.13, "net_spin_moment_mu_B": 1, "new_bonds_angstrom": {"C96–C102": 1.58, "C99–C102": 1.58, "C102–C132": 1.58}, "broken_bonds_angstrom": {"Si87–C102": 3.53, "C102–Si116": 3.53, "C102–Si120": 3.52}}, {"eV_higher": 0.22, "net_spin_moment_mu_B": 1, "new_bonds_angstrom": {"C96–C99": 1.58, "C99–C102": 1.58, "C99–C132": 1.57}, "broken_bonds_angstrom": {"Si84–C99": 3.54, "C99–Si112": 3.53, "C99–Si113": 3.53, "O159–Al221": 2.69}}]}}, {"charge": "0", "formation_energy_eV": {"HSE06": 7.4, "HISS": 7.98, "r²SCAN": 7.36}, "in_HSE06": {"net_spin_moment_mu_B": 2, "atoms": [{"atom": "C102", "bonds_angstrom": {"C96": 1.572, "Si116": 1.915, "Si87": 1.931, "Si120": 1.939}, "bond_angles_degrees": [100.5, 102.3, 105.2, 106.8, 119.7, 120.7], "iao_charge": -0.75, "iao_charge_in_the_clean_stack": -1.05}, {"atom": "C99", "bonds_angstrom": {"C96": 1.563, "Si112": 1.912, "Si84": 1.926, "Si113": 1.944}, "bond_angles_degrees": [101.2, 103.9, 105.6, 106.7, 118.3, 119.7], "iao_charge": -0.75, "iao_charge_in_the_clean_stack": -1.05}, {"atom": "C96", "bonds_angstrom": {"C132": 1.559, "C99": 1.563, "C102": 1.572}, "bond_angles_degrees": [117.5, 119.5, 119.7], "iao_charge": -0.04, "iao_charge_in_the_clean_stack": -1.06}, {"atom": "C132", "bonds_angstrom": {"C96": 1.559, "Si144": 1.911, "Si147": 1.925, "Si141": 1.925}, "bond_angles_degrees": [103.0, 104.6, 106.9, 109.2, 109.4, 122.6], "iao_charge": -0.8, "iao_charge_in_the_clean_stack": -1.1}, {"atom": "Si110", "bonds_angstrom": {"C125": 1.864, "C92": 1.872, "C97": 1.874}, "bond_angles_degrees": [107.8, 110.5, 113.4], "iao_charge": 0.7, "iao_charge_in_the_clean_stack": 1.06}, {"atom": "Si81", "bonds_angstrom": {"C67": 1.886, "C74": 1.896, "C70": 1.94}, "bond_angles_degrees": [103.8, 105.0, 110.8], "iao_charge": 0.79, "iao_charge_in_the_clean_stack": 1.07}, {"atom": "Si114", "bonds_angstrom": {"C100": 1.886, "C105": 1.888, "C129": 1.943}, "bond_angles_degrees": [104.4, 105.5, 111.7], "iao_charge": 0.77, "iao_charge_in_the_clean_stack": 1.06}], "distances_across_the_defect_angstrom": {"C96–C132": 1.56, "C99–C96": 1.56, "C102–C96": 1.57, "C99–C132": 2.67, "C102–C99": 2.71, "C102–C132": 2.71}, "new_bonds_angstrom": {"C96–C99": 1.56, "C96–C102": 1.57, "C96–C132": 1.56}, "broken_bonds_angstrom": {"Si81–C96": 3.46, "C96–Si110": 3.57, "C96–Si114": 3.45}, "largest_move_of_a_host_atom_angstrom": {"within 5 Å": 2.38, "beyond": 0.13}, "hirshfeld_spins": {"C96": 0.48, "Si110": 0.33, "Si114": 0.12, "Si81": 0.11}, "hyperfine_couplings_MHz": [{"atom": "Si110", "isotope": "Si-29", "isotropic": -212.7, "principal_values": [-263.0, -187.8, -187.3]}, {"atom": "C96", "isotope": "C-13", "isotropic": 61.6, "principal_values": [29.4, 29.7, 125.7]}, {"atom": "Si114", "isotope": "Si-29", "isotropic": -51.4, "principal_values": [-62.2, -47.0, -45.1]}, {"atom": "Si81", "isotope": "Si-29", "isotropic": -23.8, "principal_values": [-31.5, -21.0, -18.8]}], "localised_orbitals": [{"eV": 1.38, "spin": "up", "filling": 1.0, "share_on_the_near_atoms": 0.78, "largest_shares": {"C96": 0.34, "C132": 0.06, "C102": 0.06, "C99": 0.06}}, {"eV": 1.72, "spin": "up", "filling": 1.0, "share_on_the_near_atoms": 0.56, "largest_shares": {"Si110": 0.27, "Si114": 0.1, "Si81": 0.09, "C97": 0.05}}, {"eV": 3.04, "spin": "down", "filling": 0.0, "share_on_the_near_atoms": 0.52, "largest_shares": {"Si110": 0.23, "Si114": 0.1, "Si81": 0.09, "C92": 0.04}}, {"eV": 3.37, "spin": "down", "filling": 0.0, "share_on_the_near_atoms": 0.62, "largest_shares": {"C96": 0.24, "C102": 0.04, "Si116": 0.04, "Si112": 0.04}}], "included_correction_for_periodic_images_eV": 0.0, "near_atoms_angstrom": {"C96": [-0.12, -0.46, 0.13], "C132": [-0.06, -0.15, 1.65], "C102": [1.1, -1.17, -0.57], "C99": [-1.53, -0.52, -0.55], "Si141": [0.32, 1.61, 2.34], "Si120": [2.91, -0.72, -0.02], "Si84": [-1.63, -0.48, -2.47], "Si113": [-2.92, 0.73, 0.01], "Si114": [2.07, 2.19, -0.22], "Si87": [1.25, -1.2, -2.5], "Si81": [0.57, 1.79, -2.41], "Si147": [1.25, -1.29, 2.48], "Si144": [-1.75, -0.56, 2.45], "Si116": [0.83, -2.97, 0.0], "Si112": [-2.14, -2.24, 0.0], "Si110": [-0.89, 3.02, -0.07], "C129": [2.02, 2.15, 1.72], "C70": [-1.18, 1.26, -3.05], "C125": [-0.87, 2.95, 1.8], "C92": [-2.58, 2.46, -0.65], "C105": [3.43, 0.97, -0.69], "C74": [1.73, 0.49, -3.17], "C100": [2.54, 3.96, -0.68], "C97": [-0.42, 4.73, -0.67], "C67": [0.88, 3.48, -3.18]}}, "change of HSE06's formation energy in a cell of twice the area, eV": -0.04, "higher_forms_without_the_electronic_search": {"HSE06": [{"eV_higher": 0.16, "net_spin_moment_mu_B": 2, "new_bonds_angstrom": {"C96–C99": 1.56, "C99–C102": 1.57, "C99–C132": 1.56}, "broken_bonds_angstrom": {"Si84–C99": 3.46, "C99–Si112": 3.44, "C99–Si113": 3.55, "O159–Al221": 2.77}}], "r²SCAN": [{"eV_higher": 0.17, "net_spin_moment_mu_B": 2, "new_bonds_angstrom": {"C96–C102": 1.59, "C99–C102": 1.57, "C102–C132": 1.58}, "broken_bonds_angstrom": {"Si87–C102": 3.44, "C102–Si116": 3.53, "C102–Si120": 3.43}}, {"eV_higher": 0.35, "net_spin_moment_mu_B": 2}, {"eV_higher": 0.38, "net_spin_moment_mu_B": 2, "new_bonds_angstrom": {"C96–C132": 1.58, "C99–C132": 1.58, "C102–C132": 1.57}, "broken_bonds_angstrom": {"C132–Si141": 3.42, "C132–Si144": 3.55, "C132–Si147": 3.46}}, {"eV_higher": 0.38, "net_spin_moment_mu_B": 0, "new_bonds_angstrom": {"Si81–Si114": 2.62, "C96–C99": 1.55, "C96–C102": 1.6, "C96–C132": 1.56}, "broken_bonds_angstrom": {"Si81–C96": 3.46, "C96–Si110": 3.43, "C96–Si114": 3.42}}, {"eV_higher": 0.65, "net_spin_moment_mu_B": 4}, {"eV_higher": 1.53, "net_spin_moment_mu_B": 0}]}}, {"charge": "−1", "formation_energy_eV": {"HSE06": 9.5, "HISS": 10.0, "r²SCAN": 8.57}, "in_HSE06": {"net_spin_moment_mu_B": 3, "atoms": [{"atom": "C102", "bonds_angstrom": {"Si120": 1.835, "Si87": 1.836, "Si116": 1.839}, "bond_angles_degrees": [113.0, 114.1, 114.8], "iao_charge": -0.91, "iao_charge_in_the_clean_stack": -1.05}, {"atom": "C99", "bonds_angstrom": {"Si112": 1.837, "Si113": 1.837, "Si84": 1.842}, "bond_angles_degrees": [113.5, 113.9, 114.1], "iao_charge": -0.92, "iao_charge_in_the_clean_stack": -1.05}, {"atom": "C96", "bonds_angstrom": {"Si114": 1.828, "Si81": 1.83, "Si110": 1.831}, "bond_angles_degrees": [113.0, 114.2, 114.3], "iao_charge": -0.92, "iao_charge_in_the_clean_stack": -1.06}, {"atom": "C132", "bonds_angstrom": {"Si144": 1.825, "Si141": 1.83, "Si147": 1.844}, "bond_angles_degrees": [115.0, 116.3, 117.2], "iao_charge": -0.93, "iao_charge_in_the_clean_stack": -1.1}], "distances_across_the_defect_angstrom": {"C99–C96": 3.3, "C102–C99": 3.32, "C102–C96": 3.33, "C99–C132": 3.43, "C102–C132": 3.46, "C96–C132": 3.47}, "largest_move_of_a_host_atom_angstrom": {"within 5 Å": 0.27, "beyond": 0.09}, "hirshfeld_spins": {"C132": 0.52, "C102": 0.49, "C96": 0.48, "C99": 0.48}, "hyperfine_couplings_MHz": [{"atom": "C96", "isotope": "C-13", "isotropic": 47.8, "principal_values": [30.3, 30.5, 82.6]}, {"atom": "C99", "isotope": "C-13", "isotropic": 48.0, "principal_values": [30.6, 30.8, 82.6]}, {"atom": "C102", "isotope": "C-13", "isotropic": 46.4, "principal_values": [28.4, 28.5, 82.3]}, {"atom": "C132", "isotope": "C-13", "isotropic": 38.2, "principal_values": [19.5, 19.6, 75.6]}], "localised_orbitals": [{"eV": 0.09, "spin": "up", "filling": 1.0, "share_on_the_near_atoms": 0.64, "largest_shares": {"C132": 0.32, "C96": 0.09, "C99": 0.07, "C102": 0.06}}, {"eV": 0.37, "spin": "up", "filling": 1.0, "share_on_the_near_atoms": 0.66, "largest_shares": {"C99": 0.23, "C96": 0.22, "C102": 0.09}}, {"eV": 0.58, "spin": "up", "filling": 1.0, "share_on_the_near_atoms": 0.59, "largest_shares": {"C102": 0.24, "C99": 0.13, "C96": 0.11, "C101": 0.04}}, {"eV": 0.84, "spin": "down", "filling": 1.0, "share_on_the_near_atoms": 0.7, "largest_shares": {"C99": 0.15, "C96": 0.14, "C132": 0.14, "C102": 0.13}}, {"eV": 2.67, "spin": "down", "filling": 0.0, "share_on_the_near_atoms": 0.79, "largest_shares": {"C132": 0.37, "C96": 0.18}}, {"eV": 2.73, "spin": "down", "filling": 0.0, "share_on_the_near_atoms": 0.76, "largest_shares": {"C99": 0.28, "C96": 0.15, "C132": 0.11, "C102": 0.07}}, {"eV": 2.86, "spin": "down", "filling": 0.0, "share_on_the_near_atoms": 0.74, "largest_shares": {"C102": 0.36, "C99": 0.11, "C96": 0.1}}], "included_correction_for_periodic_images_eV": 0.1, "near_atoms_angstrom": {"C99": [-1.83, -0.51, -0.69], "C102": [1.38, -1.33, -0.71], "C96": [0.45, 1.87, -0.72], "C132": [-0.01, 0.0, 2.17], "Si112": [-2.11, -2.19, 0.0], "Si114": [2.11, 2.2, -0.02], "Si120": [2.97, -0.72, -0.02], "Si116": [0.86, -2.94, 0.0], "Si113": [-2.97, 0.76, -0.01], "Si110": [-0.85, 2.96, -0.04], "Si84": [-1.69, -0.48, -2.53], "Si144": [-1.73, -0.49, 2.51], "Si87": [1.27, -1.22, -2.54], "Si141": [0.39, 1.75, 2.53], "Si81": [0.43, 1.72, -2.55], "Si147": [1.29, -1.25, 2.55], "C129": [2.1, 2.21, 1.88]}}, "change of HSE06's formation energy in a cell of twice the area, eV": -0.05, "higher_forms_without_the_electronic_search": {"HSE06": [{"eV_higher": 0.18, "net_spin_moment_mu_B": 1}], "r²SCAN": [{"eV_higher": 0.16, "net_spin_moment_mu_B": 1}, {"eV_higher": 1.07, "net_spin_moment_mu_B": 1, "new_bonds_angstrom": {"Si81–Si110": 2.61, "Si81–Si114": 2.56, "C96–C99": 1.57, "C96–C102": 1.58, "C96–C132": 1.57}, "broken_bonds_angstrom": {"Si81–C96": 3.31, "C96–Si110": 3.51, "C96–Si114": 3.48}}, {"eV_higher": 1.38, "net_spin_moment_mu_B": 3, "new_bonds_angstrom": {"C96–C99": 1.58, "C96–C102": 1.58, "C96–C132": 1.58}, "broken_bonds_angstrom": {"Si81–C96": 3.45, "C96–Si110": 3.43, "C96–Si114": 3.41}}]}}, {"charge": "−2", "formation_energy_eV": {"HSE06": 11.74, "HISS": 12.73, "r²SCAN": 10.42}, "in_HSE06": {"net_spin_moment_mu_B": 2, "atoms": [{"atom": "C102", "bonds_angstrom": {"Si87": 1.824, "Si120": 1.833, "Si116": 1.84}, "bond_angles_degrees": [112.4, 114.8, 115.9], "iao_charge": -0.9, "iao_charge_in_the_clean_stack": -1.05}, {"atom": "C99", "bonds_angstrom": {"Si84": 1.829, "Si113": 1.836, "Si112": 1.838}, "bond_angles_degrees": [113.1, 115.0, 115.1], "iao_charge": -0.9, "iao_charge_in_the_clean_stack": -1.05}, {"atom": "C96", "bonds_angstrom": {"Si81": 1.802, "Si114": 1.817, "Si110": 1.82}, "bond_angles_degrees": [111.3, 114.1, 114.3], "iao_charge": -1.01, "iao_charge_in_the_clean_stack": -1.06}, {"atom": "C132", "bonds_angstrom": {"Si144": 1.764, "Si141": 1.773, "Si147": 1.791}, "bond_angles_degrees": [115.9, 116.1, 117.4], "iao_charge": -1.23, "iao_charge_in_the_clean_stack": -1.1}], "distances_across_the_defect_angstrom": {"C99–C96": 3.28, "C102–C96": 3.3, "C102–C99": 3.33, "C99–C132": 3.5, "C96–C132": 3.5, "C102–C132": 3.52}, "new_bonds_angstrom": {"O156–Al248": 2.04}, "largest_move_of_a_host_atom_angstrom": {"within 5 Å": 0.32, "beyond": 0.15}, "hirshfeld_spins": {"C102": 0.49, "C99": 0.48, "C96": 0.32}, "hyperfine_couplings_MHz": [{"atom": "C99", "isotope": "C-13", "isotropic": 69.6, "principal_values": [42.8, 43.4, 122.4]}, {"atom": "C102", "isotope": "C-13", "isotropic": 67.8, "principal_values": [40.7, 41.5, 121.1]}, {"atom": "C96", "isotope": "C-13", "isotropic": 64.7, "principal_values": [46.8, 47.5, 99.8]}, {"atom": "Si116", "isotope": "Si-29", "isotropic": 12.6, "principal_values": [11.7, 12.5, 13.5]}], "localised_orbitals": [{"eV": 0.9, "spin": "down", "filling": 1.0, "share_on_the_near_atoms": 0.71, "largest_shares": {"C132": 0.3, "C96": 0.11, "C99": 0.08, "C102": 0.07}}, {"eV": 1.1, "spin": "up", "filling": 1.0, "share_on_the_near_atoms": 0.67, "largest_shares": {"C96": 0.33, "C102": 0.14, "C99": 0.06}}, {"eV": 1.55, "spin": "up", "filling": 1.0, "share_on_the_near_atoms": 0.81, "largest_shares": {"C132": 0.56}}, {"eV": 1.96, "spin": "down", "filling": 1.0, "share_on_the_near_atoms": 0.78, "largest_shares": {"C132": 0.32, "C96": 0.18, "C102": 0.07, "C99": 0.07}}, {"eV": 2.98, "spin": "down", "filling": 0.0, "share_on_the_near_atoms": 0.75, "largest_shares": {"C96": 0.26, "C99": 0.23, "C102": 0.09}}, {"eV": 3.21, "spin": "down", "filling": 0.0, "share_on_the_near_atoms": 0.73, "largest_shares": {"C102": 0.34, "C99": 0.2}}], "included_correction_for_periodic_images_eV": 0.38, "near_atoms_angstrom": {"C96": [0.44, 1.84, -0.73], "C99": [-1.85, -0.51, -0.71], "C102": [1.39, -1.33, -0.72], "C132": [-0.01, 0.01, 2.22], "Si114": [2.08, 2.19, -0.03], "Si112": [-2.11, -2.18, 0.01], "Si120": [2.96, -0.72, -0.01], "Si110": [-0.83, 2.93, -0.04], "Si116": [0.86, -2.93, 0.02], "Si113": [-2.96, 0.76, 0.0], "Si144": [-1.68, -0.47, 2.53], "Si84": [-1.69, -0.47, -2.53], "Si87": [1.27, -1.21, -2.54], "Si141": [0.38, 1.71, 2.55], "Si81": [0.43, 1.73, -2.53], "Si147": [1.24, -1.21, 2.6], "C129": [2.09, 2.21, 1.88]}}, "change of HSE06's formation energy in a cell of twice the area, eV": -0.01, "higher_forms_without_the_electronic_search": {"r²SCAN": [{"eV_higher": 0.59, "net_spin_moment_mu_B": 0, "new_bonds_angstrom": {"O156–Al248": 2.05}}]}}, {"charge": "−3", "formation_energy_eV": {"HSE06": 14.47, "HISS": 15.85, "r²SCAN": 12.8}, "in_HSE06": {"net_spin_moment_mu_B": 1, "atoms": [{"atom": "C102", "bonds_angstrom": {"Si87": 1.829, "Si120": 1.833, "Si116": 1.837}, "bond_angles_degrees": [113.9, 115.4, 116.4], "iao_charge": -0.85, "iao_charge_in_the_clean_stack": -1.05}, {"atom": "C99", "bonds_angstrom": {"Si112": 1.781, "Si84": 1.785, "Si113": 1.796}, "bond_angles_degrees": [112.5, 112.8, 114.2], "iao_charge": -1.16, "iao_charge_in_the_clean_stack": -1.05}, {"atom": "C96", "bonds_angstrom": {"Si114": 1.775, "Si81": 1.776, "Si110": 1.79}, "bond_angles_degrees": [111.7, 113.0, 114.3], "iao_charge": -1.17, "iao_charge_in_the_clean_stack": -1.06}, {"atom": "C132", "bonds_angstrom": {"Si144": 1.764, "Si141": 1.768, "Si147": 1.784}, "bond_angles_degrees": [116.6, 116.9, 118.4], "iao_charge": -1.22, "iao_charge_in_the_clean_stack": -1.1}], "distances_across_the_defect_angstrom": {"C99–C96": 3.28, "C102–C99": 3.32, "C102–C96": 3.32, "C99–C132": 3.5, "C96–C132": 3.52, "C102–C132": 3.57}, "new_bonds_angstrom": {"O156–Al248": 2.02}, "largest_move_of_a_host_atom_angstrom": {"within 5 Å": 0.36, "beyond": 0.15}, "hirshfeld_spins": {"C102": 0.55}, "hyperfine_couplings_MHz": [{"atom": "C102", "isotope": "C-13", "isotropic": 131.0, "principal_values": [69.9, 69.9, 253.2]}, {"atom": "Si87", "isotope": "Si-29", "isotropic": 32.5, "principal_values": [31.3, 31.8, 34.3]}, {"atom": "Si116", "isotope": "Si-29", "isotropic": 31.4, "principal_values": [30.1, 30.8, 33.4]}, {"atom": "Si120", "isotope": "Si-29", "isotropic": 31.1, "principal_values": [29.8, 30.5, 33.0]}], "localised_orbitals": [{"eV": 2.13, "spin": "up", "filling": 1.0, "share_on_the_near_atoms": 0.78, "largest_shares": {"C132": 0.32, "C96": 0.16, "C99": 0.13}}, {"eV": 2.17, "spin": "down", "filling": 1.0, "share_on_the_near_atoms": 0.79, "largest_shares": {"C132": 0.39, "C96": 0.12, "C99": 0.1}}, {"eV": 2.35, "spin": "up", "filling": 1.0, "share_on_the_near_atoms": 0.74, "largest_shares": {"C99": 0.3, "C96": 0.27}}, {"eV": 2.5, "spin": "down", "filling": 1.0, "share_on_the_near_atoms": 0.75, "largest_shares": {"C99": 0.3, "C96": 0.28}}, {"eV": 3.65, "spin": "down", "filling": 0.0, "share_on_the_near_atoms": 0.72, "largest_shares": {"C102": 0.48}}], "included_correction_for_periodic_images_eV": 0.89, "near_atoms_angstrom": {"C99": [-1.81, -0.52, -0.69], "C96": [0.47, 1.84, -0.72], "C102": [1.41, -1.35, -0.72], "C132": [0.0, 0.01, 2.26], "Si113": [-2.92, 0.72, -0.03], "Si112": [-2.11, -2.15, -0.02], "Si114": [2.06, 2.2, -0.04], "Si110": [-0.8, 2.92, -0.05], "Si84": [-1.7, -0.48, -2.47], "Si120": [2.97, -0.71, 0.0], "Si116": [0.85, -2.94, 0.02], "Si144": [-1.68, -0.48, 2.51], "Si81": [0.43, 1.74, -2.49], "Si87": [1.26, -1.21, -2.54], "Si141": [0.39, 1.72, 2.54], "Si147": [1.25, -1.21, 2.61], "C129": [2.1, 2.22, 1.88]}}, "change of HSE06's formation energy in a cell of twice the area, eV": 0.04}, {"charge": "−4", "formation_energy_eV": {"HSE06": 17.75, "HISS": 19.61, "r²SCAN": 15.7}, "in_HSE06": {"net_spin_moment_mu_B": 0, "atoms": [{"atom": "C102", "bonds_angstrom": {"Si87": 1.775, "Si120": 1.776, "Si116": 1.779}, "bond_angles_degrees": [112.6, 113.6, 114.5], "iao_charge": -1.18, "iao_charge_in_the_clean_stack": -1.05}, {"atom": "C99", "bonds_angstrom": {"Si112": 1.777, "Si113": 1.778, "Si84": 1.779}, "bond_angles_degrees": [113.5, 113.9, 113.9], "iao_charge": -1.18, "iao_charge_in_the_clean_stack": -1.05}, {"atom": "C96", "bonds_angstrom": {"Si81": 1.769, "Si114": 1.77, "Si110": 1.773}, "bond_angles_degrees": [113.0, 113.7, 114.1], "iao_charge": -1.18, "iao_charge_in_the_clean_stack": -1.06}, {"atom": "C132", "bonds_angstrom": {"Si144": 1.758, "Si141": 1.761, "Si147": 1.791}, "bond_angles_degrees": [117.1, 118.2, 119.1], "iao_charge": -1.21, "iao_charge_in_the_clean_stack": -1.1}], "distances_across_the_defect_angstrom": {"C99–C96": 3.29, "C102–C99": 3.31, "C102–C96": 3.31, "C99–C132": 3.54, "C102–C132": 3.56, "C96–C132": 3.56}, "new_bonds_angstrom": {"O156–Al248": 2.0}, "largest_move_of_a_host_atom_angstrom": {"within 5 Å": 0.4, "beyond": 0.16}, "localised_orbitals": [{"eV": 1.5, "spin": "both", "filling": 1.0, "share_on_the_near_atoms": 0.65, "largest_shares": {"C132": 0.19, "C99": 0.11, "C96": 0.11, "C102": 0.1}}, {"eV": 2.48, "spin": "both", "filling": 1.0, "share_on_the_near_atoms": 0.78, "largest_shares": {"C132": 0.42, "C96": 0.08, "C99": 0.07, "C102": 0.07}}, {"eV": 2.86, "spin": "both", "filling": 1.0, "share_on_the_near_atoms": 0.76, "largest_shares": {"C96": 0.25, "C99": 0.25, "C102": 0.09}}, {"eV": 3.0, "spin": "both", "filling": 1.0, "share_on_the_near_atoms": 0.73, "largest_shares": {"C102": 0.31, "C99": 0.14, "C96": 0.12}}], "included_correction_for_periodic_images_eV": 1.6, "near_atoms_angstrom": {"C99": [-1.83, -0.51, -0.68], "C102": [1.37, -1.32, -0.69], "C96": [0.45, 1.87, -0.71], "C132": [-0.01, 0.03, 2.3], "Si112": [-2.1, -2.13, -0.02], "Si114": [2.05, 2.19, -0.04], "Si120": [2.92, -0.74, -0.03], "Si116": [0.88, -2.89, -0.01], "Si84": [-1.69, -0.48, -2.46], "Si113": [-2.94, 0.72, -0.03], "Si87": [1.28, -1.22, -2.46], "Si110": [-0.81, 2.93, -0.06], "Si81": [0.43, 1.73, -2.48], "Si144": [-1.68, -0.47, 2.5], "Si141": [0.39, 1.73, 2.53], "Si147": [1.25, -1.21, 2.6], "C129": [2.1, 2.22, 1.88]}}, "change of HSE06's formation energy in a cell of twice the area, eV": -0.02}], "to_add_to_HSE06's_formation_energies_eV": {"with Si from 4H-SiC that is in equilibrium with the element C": -0.55}, "charges_tried_and_not_held": {"r²SCAN": {"+4": "a hole lay in the stack's own filled states, wholly or in part"}}, "agreement_of_the_functionals": {"formation_energies_of_one_sign": "7 of 7"}, "run_times": ["r²SCAN relaxation in our DFT code, 32 runs (284 to 285 atoms): 49 to 578 s each on 16 vCPUs (AMD EPYC, AMD EPYC 9755, Intel Xeon, Intel Xeon 6975P-C).", "search of the defect's forms with the learned potential PET-MAD, 2 runs (284 atoms): 663 to 821 s each on 16 vCPUs (AMD EPYC).", "r²SCAN single point with a search for lower states in our DFT code, 8 runs (284 to 285 atoms): 80 to 1,391 s each on 16 vCPUs (AMD EPYC, AMD EPYC 9755, Intel Xeon).", "r²SCAN rough single points on the proposed forms in our DFT code, 4 runs (284 atoms): 33 to 188 s each on 16 vCPUs (AMD EPYC, Intel Xeon).", "relaxations with a learned potential, and not DFT, 14 runs (284 atoms): 8 to 16 s each on one shared H100.", "HSE06 relaxation in our DFT code, 11 runs (284 to 285 atoms): 183 to 1,147 s each on 16 vCPUs (AMD EPYC, AMD EPYC 9755, Intel Xeon, Intel Xeon 6975P-C, Intel Xeon Platinum 8488C).", "HSE06 single point with a search for lower states in our DFT code (285 atoms): 33 s on one H200.", "HSE06 single point with a search for lower states in our DFT code, 7 runs (284 atoms): 29 to 88 s each on one H100.", "HISS single point with a search for lower states in our DFT code, 7 runs (284 atoms): 408 to 5,833 s each on 32 vCPUs (AMD EPYC, Intel Xeon).", "HISS single point with a search for lower states in our DFT code (285 atoms): 75 s on one H200.", "TASK single point with a search for lower states in our DFT code, 8 runs (284 to 285 atoms): 85 to 1,111 s each on 16 vCPUs (AMD EPYC, Intel Xeon).", "HSE06 single point with a search for lower states in our DFT code, 12 runs (284 atoms): 482 to 4,679 s each on 32 vCPUs (AMD EPYC, Intel Xeon).", "HSE06 relaxation in our DFT code, 6 runs (569 to 570 atoms): 29 to 92 s each on one H100.", "HSE06 relaxation in our DFT code, 2 runs (569 atoms): 558 to 685 s each on 32 vCPUs (AMD EPYC)."]}